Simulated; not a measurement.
{"formula": "NaCa2Si3O8(OH)", "space_group": "P-1", "property": "refractive index and optical absorption", "method": {"name": "r²SCAN by independent particles, moved to HSE06's gap, without excitons, local fields, phonons or spin–orbit coupling", "program": "dft", "known_error": "In our tests on 54 crystals with direct gaps over 1.2 eV, it missed the refractive index measured below the gap by 3% on average, while Abbe numbers were about a quarter too high, and absorption near the edge was often only half the measured."}, "notes": ["The onsets share the error of HSE06's gap. In our tests on 19 crystals other than halides to which it gave over 6 eV, HSE06 missed the measured gap, mostly an edge of absorption, by 0.65 eV on average, and was usually too narrow.", "The remaining notes are on the crystal's structure and ground state.", "The gap in r²SCAN is typically 20 to 30% too narrow, by our tests."], "values": {"refractive_index_at_long_wavelengths": 1.6, "electronic_permittivity": 2.57, "refractive_index_at_589_nm": 1.61, "refractive_index_at_589_nm_by_polarisation": {"at 17° from a": 1.6, "at 26° from c": 1.61, "at 4° from b": 1.63}, "birefringence_at_long_wavelengths": 0.024, "birefringence_at_589_nm": 0.025, "abbe_number": 73, "onset_of_direct_absorption_at_1_per_μm_eV": 7.33, "onset_above_band_gap_eV": 0.57, "onset_of_direct_absorption_at_10_per_μm_eV": 8.3, "direct_absorption_at_589_nm_per_μm": 0, "efficiency_of_an_ideal_solar_cell_0.5_μm_thick_by_direct_absorption_percent": 0.0}, "measured": ["Measured: size of the birefringence 0.036 (pectolite, at 589 nm).", "Measured: size of the birefringence 0.038 (pectolite, at 589 nm)."], "structure": {"cell": {"a": 7.027, "b": 7.033, "c": 7.971, "alpha": 102.44, "beta": 95.27, "gamma": 90.71}, "sites": [["Na", "2i", 0.1579, 0.2444, 0.4459], ["Ca", "2i", 0.3572, 0.9049, 0.1441], ["Ca", "2i", 0.3588, 0.4159, 0.1528], ["H", "2i", 0.032, 0.1354, 0.1639], ["Si", "2i", 0.1536, 0.5466, 0.784], ["Si", "2i", 0.1637, 0.0989, 0.7797], ["Si", "2i", 0.3552, 0.7645, 0.5486], ["O", "2i", 0.0405, 0.9946, 0.1858], ["O", "2i", 0.0431, 0.3464, 0.1808], ["O", "2i", 0.1137, 0.3085, 0.7346], ["O", "2i", 0.2256, 0.5895, 0.6022], ["O", "2i", 0.2263, 0.9644, 0.5986], ["O", "2i", 0.3224, 0.6038, 0.9388], ["O", "2i", 0.3267, 0.1125, 0.936], ["O", "2i", 0.3746, 0.7132, 0.3458], ["O", "2i", 0.4461, 0.2028, 0.3296]], "relaxed_in": "r²SCAN", "starting_structure": "a measured one from the Crystallography Open Database"}, "ground_state": {"method": "r²SCAN", "program": "dft", "energy_above_hull_meV_per_atom": 0, "magnetic_order": "none"}, "notes_on_the_results": {"notes": ["Every transition is moved up by 1.09 eV, which makes the least direct gap 6.79 eV, as in HSE06. The band gap in HSE06 is 6.76 eV, and without phonons nothing is absorbed between the two.", "The transition across r²SCAN's least direct gap, at Γ, is forbidden or nearly so: its Kane energy 2|p|²/m is under 0.01 eV. The first transition at that point whose mean Kane energy is 1 eV or more lies 0.49 eV higher.", "Direct absorption that is under 1 per μm, but can still matter in a thick piece, begins at the least direct gap of 6.79 eV.", "Some polarisation reaches 1 per μm at 7.29 eV, and at 7.52 eV all of them do, a spread of 0.24 eV. The first polarisation lies at 25° from b and the last nearly perpendicular to the ab plane, 78° apart.", "Up to 14 eV, the mean ε₂, smoothed, has a peak of 3.4 at 12.1 eV."]}, "run_times": {"this_property": ["HSE06 single point with band energies (32 atoms, 18 k-points, bands at 8 k-points): 35 s on 16 vCPUs (AMD EPYC).", "r²SCAN single point with independent-particle optics, 2 runs (32 atoms, 48 k-points): 24 s (1 k-point for the optics, 81 empty bands) and 5.7 min (113 empty bands) on 16 vCPUs (AMD EPYC).", "Together these used 1.8 vCPU-hours."]}}